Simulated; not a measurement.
{"formula": "Na3OCl", "space_group": "Pm-3m", "property": "point defect", "of": {"defect": "Ce on Na's site"}, "method": {"name": "DD-RSH-CAM supercell at one k-point, with the atoms held where r²SCAN left them after a search in PBEsol, and corrected for its size", "program": "VASP 6.6.1, with our DFT code for the band gap and the permittivities, and pydefect 0.10.1 for the correction", "known_error": "Levels of a 4f shell weren't checked against measurement, but in r²SCAN Eu's lay 1.1 and 2.9 eV nearer the valence band, in two crystals, than an empirical model of spectra puts them."}, "notes": ["VASP then ran DD-RSH-CAM on four of the defect's structures and on the perfect cell, with the atoms held. Those are the states that were stable in r²SCAN or might become so, with any other spin that lay lowest in PBEsol but that neither of the two could hold, and the hybrid hasn't tested any other charge. The valence-band top is the perfect cell's highest level, moved by r²SCAN's step from its k-point to the true top, and the gap of 6.0 eV is DD-RSH-CAM's by our DFT code. DD-RSH-CAM's share of exact exchange falls from 100% at short range to 38% at long range, which is the inverse of the crystal's electronic permittivity, and is half way between at 0.4 Å.", "Where Ce has a partly filled d or f shell, its levels are less sure, since its structures and spins come from semilocal functionals, and a hybrid too can misplace such a shell. Spin–orbit coupling is left out, though it is strong in the f shell of Ce.", "Each charge's spin was chosen at a k-point that splits degenerate levels, and in PBEsol unless another came close there, so a higher one may be the true one. Only the nearest neighbours are listed, so longer bonds may be left out.", "The remaining notes are on the crystal's structure and ground state.", "The gap in r²SCAN is typically 20 to 30% too narrow, by our tests."], "caution": "Some of these results are doubtful; see the notes after them.", "values": {"host_band_gap_eV": 5.98, "stable_charges": [3, 2, 1, 0], "further_charges_may_be_stable": true, "transition_levels": [{"charges": "+3/+2", "above_valence_band_eV": 1.73, "below_conduction_band_eV": 4.25}, {"charges": "+2/+1", "above_valence_band_eV": 5.11, "below_conduction_band_eV": 0.87}, {"charges": "+1/0", "above_valence_band_eV": null, "below_conduction_band_eV": null}]}, "structure": {"cell": {"a": 4.466}, "sites": [["Na", "3c", 0, 0.5, 0.5], ["O", "1b", 0.5, 0.5, 0.5], ["Cl", "1a", 0, 0, 0]], "relaxed_in": "r²SCAN", "starting_structure": "a measured one from the Crystallography Open Database"}, "ground_state": {"method": "r²SCAN", "program": "our DFT code", "energy_above_hull_meV_per_atom": 7, "magnetic_order": "none"}, "notes_on_the_results": {"notes": ["Charges from +3 to −1 were calculated, in a supercell of 50 atoms whose images lie 10.0 Å apart. There, at one mean-value k-point, away from Γ, VASP relaxed 19 defect structures with PBEsol, and then, with r²SCAN, the best at each charge that the defect held. A relaxation stops, often at its first step in the second functional, once it is predicted to gain under 4 meV more in the first or 8 meV in the second, and that gain is counted. One that runs out of steps may have up to 50 meV left. The size correction (after Kumagai and Oba) uses a static permittivity of 14.5.", "As the Fermi level rises through the gap, the defect's charge goes from +3 to +2, then +1, then 0. (+3/+2) lies 1.73 eV above the valence-band top and 4.25 eV below the conduction-band bottom. (+2/+1) lies 5.11 eV above the valence-band top and 0.87 eV below the conduction-band bottom. (+1/0) isn't settled: at a charge of 0, a further electron may well be held like the one before it, but this method can't show by how much. It isn't known whether the defect can turn negative.", "Counting from the valence-band top, the study from r²SCAN's energies, in HSE06's gap of 3.6 eV, has (+3/+2) at 0.87 eV; (+2/+1) at 3.40 eV; (+1/0) not settled. That puts (+3/+2) 2.71 eV and (+2/+1) 0.18 eV below HSE06's conduction-band bottom.", "At a charge of +3, it has 2 O at 2.01 Å, where Na had 2 O at 2.23 Å. At a charge of +2, with one unpaired electron and 97% of the atoms' spin on one Ce, it has 2 O at 2.17 Å and 4 Cl at 2.94 Å, where Na had 2 O at 2.23 Å. At a charge of +1, with two unpaired electrons and 91% of the atoms' spin on one Ce, it has 2 O at 2.21 Å and 1 Cl at 3.04 Å, where Na had 2 O at 2.23 Å and 1 Cl at 3.16 Å, and lies 0.3 Å off the site.", "In DD-RSH-CAM some of the charge is in a band at a charge of 0, so that state is left out.", "At a charge of +3, DD-RSH-CAM leaves a force of 1.0 eV/Å, net of any in the perfect cell, on an atom, so that state might gain up to some tenths of an eV by relaxing.", "These further numbers aren't settled. A state at a charge of 0 isn't counted, since some of the charge is in a band. If it is counted, then by DD-RSH-CAM's own states, at +3, +2, +1 and 0, (+1/0) lies 0.11 eV below the conduction-band bottom. The energy of so spread an electron depends on the cell. At its one k-point, the perfect crystal's lowest empty level lies 0.67 eV above the conduction-band bottom, and the electron gains up to 0.69 eV by exchange with itself.", "In the study in r²SCAN, the last hole at a charge of +3 is bound hardly more deeply, if at all, than one that traps itself in the perfect crystal, which gains 0.96 eV with its self-interaction avoided. So it may belong or pass to the host, and that charge may not be stable. In our tests on nine oxides of Zn, Cd or main-group metals, DD-RSH-CAM's gap was always wider than the measured one, by 0.7 eV on average. So this gap may be too wide, and levels may lie nearer one edge or both than is given.", "Another form of this crystal is 3 meV per atom lower, so this one may be unstable to a distortion that this supercell can't hold."]}, "run_times": {"this_property": ["Our DFT code, r²SCAN DFPT permittivity and Born charges with their ground state (5 atoms, 256 k-points, further k-points of its own for the field's response): 10 s on 4 vCPUs (AMD EPYC).", "Our DFT code, RPA@r²SCAN dielectric matrix at one q-point with its ground state (5 atoms, 4 k-points, 800 empty bands, 150 eV screening cutoff): 7 s on 4 vCPUs (Intel Xeon).", "Our DFT code, DD-RSH-CAM single point (5 atoms, 5×5×5 k-mesh): 4 s on 16 vCPUs (AMD EPYC).", "Our DFT code, DD-RSH-CAM's screened stand-in single point with band energies (5 atoms, 5×5×5 k-mesh, bands at 2 k-points): 8 s on 16 vCPUs (AMD EPYC).", "Our DFT code, r²SCAN single point, 2 runs (5 atoms): 3 s (500 k-points) and 4 s (5×5×5 k-mesh) on 4 vCPUs (Intel Xeon).", "Our DFT code, HSE06 single point with band energies (5 atoms, 5×5×5 k-mesh, bands at 2 k-points): 6 s on 16 vCPUs (AMD EPYC).", "Our DFT code, r²SCAN single point with band energies (5 atoms, 256 k-points, bands at 4 k-points): 5 s on 4 vCPUs (Intel Xeon).", "Our DFT code, r²SCAN DFPT Γ-point phonons, permittivity and Born charges with their ground state (5 atoms, 256 k-points, further k-points of its own for the field's response): 31 s on 4 vCPUs (AMD EPYC).", "pydefect, finite-size charge corrections, 24 runs: 1 to 4 s each on 4 vCPUs, summing to 66 s.", "Its runs, timed or not, include those on the perfect crystal, and the semilocal search for the defect's structures."]}}